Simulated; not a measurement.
{"formula": "MnRu3Al4", "space_group": "I4/mmm", "property": "relaxed structure and formation energy", "method": {"name": "r²SCAN", "program": "dft", "known_error": "On magnetic metals in our tests, it missed measured formation enthalpies by 0.08 eV per atom and volumes by 2% on average. Its competing phases and elements may have used any of our builds. Put on one zero, their energies agreed within 0.13 meV per atom in nine of ten, but about one magnetic run in fifty ended in another state."}, "notes": ["A learned potential took the relaxation's first steps, and DFT finished it. No distortion of lower symmetry was looked for, except any that an order of spins or orbitals brings, so the crystal may be unstable against one.", "The hull is built from a list of measured and predicted phases of these elements, in the same method. Most of those were relaxed by a learned potential and then loosely by DFT, which in a few left the potential's cell as it was.", "In our tests the cohesive energies of 22 transition metals missed by 0.4 eV per atom on average, and a compound carries its elements' errors in proportion.", "The states at the Fermi level are averaged over about 0.1 eV.", "A label such as Ru1 counts that element's sites, in the structure's order.", "The formation energy is relative to antiferromagnetic δ-Mn (lower in r²SCAN than its usual form), hcp Ru and fcc Al.", "Our list of phases has no other structure of this formula, so none was compared.", "r²SCAN can give a metal moments that are too large, or that the real one lacks, and can choose the wrong order."], "values": {"formation_energy_eV_per_atom": -0.698, "energy_above_hull_meV_per_atom": 0, "cohesive_energy_eV_per_atom": 5.26, "band_gap_eV": 0.0, "states_at_fermi_level_per_eV_per_atom": 0.28, "unenhanced_sommerfeld_coefficient_mJ_per_K2_per_mol_of_atoms": 0.66, "density_g_per_cm3": 7.19, "volume_Å3_per_atom": 13.45, "magnetic_order": "antiferromagnetic", "kind_of_order_is_decided_in_this_method": true, "net_moment_μB_per_formula_unit": 0.0, "dimensions_of_bonding": 3, "is_polar": false, "nearest_neighbours_Å": {"Ru–Al": 2.52, "Mn–Al": 2.64}, "neighbours": {"Mn": "8 Al at 2.64 Å and 6 Ru (2 at 2.93 and 4 at 3.00 Å)", "Ru1": "8 Al at 2.64 Å, 4 Mn at 3.00 Å and 2 Ru at 3.04 Å", "Ru2": "8 Al (4 at 2.52 and 4 at 2.58 Å), 1 Mn at 2.93 Å and 5 Ru (4 at 3.00 and 1 at 3.04 Å)", "Al": "6 Ru (2 at 2.52, 2 at 2.58 and 2 at 2.64 Å), 2 Mn at 2.64 Å and 5 Al (1 at 2.82 and 4 at 3.00 Å)"}, "lowest_mixture_of_other_formulas": [{"formula": "MnRu5Al6", "space_group": "Immm", "share_of_atoms": 0.808, "formation_energy_eV_per_atom": -0.73, "structure_is_by_analogy": true}, {"formula": "RuAl2", "space_group": "Fddd", "share_of_atoms": 0.115, "formation_energy_eV_per_atom": -0.769, "structure_is_from": "the Materials Project"}, {"formula": "Mn3Al", "space_group": "I4/mmm", "share_of_atoms": 0.077, "formation_energy_eV_per_atom": -0.186, "structure_is_from": "our own calculations"}], "energy_above_that_mixture_meV_per_atom": -5}, "structure": {"cell": {"a": 4.246, "c": 11.934}, "sites": [["Mn", "2a", 0, 0, 0], ["Ru", "2b", 0, 0, 0.5], ["Ru", "4e", 0, 0, 0.2455], ["Al", "8g", 0, 0.5, 0.1319]], "relaxed_in": "r²SCAN", "before_relaxation": {"source": "a calculated one from the Alexandria database", "space_group": "I4/mmm", "cell": {"a": 4.268, "c": 11.973}, "sites": [["Mn", "2a", 0, 0, 0], ["Ru", "2b", 0, 0, 0.5], ["Ru", "4e", 0, 0, 0.2452], ["Al", "8g", 0, 0.5, 0.1301]]}}, "notes_on_the_results": {"notes": ["The relaxed crystal is itself among the listed phases, one from Alexandria.", "Its electrons could fill whole bands, but these overlap the next by at least 1.47 eV."]}, "run_times": {"relaxation_and_ground_state": ["The learned potential PET-OMat, first guess at the structure, which DFT may not use (8 atoms): 7 s on 4 vCPUs (Intel Xeon).", "r²SCAN single point, 6 runs (spin-polarised): from 7 s (8 atoms, 100 k-points) to 16 s (8 atoms, 864 k-points) on 4 vCPUs (AMD EPYC), summing to 69 s.", "r²SCAN single point, 4 runs (16 atoms, spin-polarised): from 10 s (200 k-points, light settings) to 23 s (480 k-points) on 16 vCPUs (AMD EPYC), summing to 59 s.", "r²SCAN relaxation, 3 runs (spin-polarised): from 9 s (8 atoms, 400 k-points, 5 steps) to 20 s (16 atoms, 200 k-points, 4 steps) on 16 vCPUs (AMD EPYC), summing to 38 s.", "r²SCAN single point with band energies (16 atoms, 480 k-points, bands at 282 k-points, spin-polarised): 37 s on 16 vCPUs (AMD EPYC).", "Together these used 41 vCPU-minutes."]}}